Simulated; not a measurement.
{"formula": "CaRh2O6", "space_group": "P-31m", "property": "electric field gradients and quadrupole couplings", "method": {"name": "r²SCAN", "program": "dft", "known_error": "In our tests on 74 crystals, none a known magnet or with a U, 83 quadrupole couplings lay typically 10% from the measured ones, but small ones can be far off, and in four salts with nearly degenerate d orbitals Fe's Mössbauer splittings were mostly 1.6 to 3 times too large."}, "notes": ["The gradients are for atoms at rest. Vzz is the tensor's principal value of largest size. A coupling is the size of eQVzz/h, for the isotope's tabulated quadrupole moment Q (Stone, IAEA, INDC(NDS)-0833, 2021).", "The remaining notes are on the crystal's structure and ground state.", "r²SCAN can choose the wrong magnetic order, or give one to a crystal that really has none."], "caution": "The crystal's structure or ground state is in some doubt; see the notes after the results.", "values": {"sites": {"Ca": {"Vzz_1e21_V_per_m2": -1.19, "asymmetry": 0.32, "isotope": "43Ca", "quadrupole_coupling_size_MHz": 1.18, "highest_NQR_line_MHz": 0.25}, "Rh": {"Vzz_1e21_V_per_m2": 1.29, "asymmetry": 0.55}, "O": {"Vzz_1e21_V_per_m2": -6.71, "asymmetry": 0.77, "isotope": "17O", "quadrupole_coupling_size_MHz": 4.15, "highest_NQR_line_MHz": 1.14}}}, "structure": {"cell": {"a": 5.138, "c": 4.976}, "sites": [["Ca", "1a", 0, 0, 0], ["Rh", "2d", "1/3", "2/3", 0.5], ["O", "6k", 0.3665, 0, 0.288]], "relaxed_in": "r²SCAN", "starting_structure": "a calculated one from the Alexandria database"}, "ground_state": {"method": "r²SCAN", "program": "dft", "energy_above_hull_meV_per_atom": 68, "magnetic_order": "antiferromagnetic"}, "notes_on_the_results": {"notes": ["By Löwdin's projections, O's p orbital along the axis of Vzz holds 1.71 electrons, and the two across it 1.56 each on average. These counts move charge from anions to cations, so they compare only between sites with like neighbours, and to about 0.03 electron. In our tests an imbalance of under 0.2 electron followed the gradient poorly.", "The gradients are those of the magnetic state, whose order, uneven filling of the orbitals or slight distortion can give a site a gradient or an asymmetry that the structure's symmetry forbids. Where it makes a site's atoms differ, the largest is given. Vzz runs from −6.71 to +3.59 at O. An NQR line leaves out the hyperfine field of that order, which would split it.", "The remaining notes are on the crystal's structure and ground state.", "In its magnetic order, a distortion strains the crystal by up to 1.2% and shifts atoms by up to 0.03 Å, which is averaged out in the structure that is given.", "Without a U, the gap in r²SCAN of a compound with moments on an open d shell can be several times too narrow.", "The ground state leaves out spin–orbit coupling, which is strong on Rh, and can change or remove the moments, and with them the order and any gap."]}, "run_times": {"this_property": ["r²SCAN single point with electric field gradients (18 atoms, 160 k-points, spin-polarised): 21 s on 16 vCPUs (AMD EPYC).", "r²SCAN single point (18 atoms, 160 k-points, spin-polarised): 19 s on 16 vCPUs (AMD EPYC).", "Together these used 11 vCPU-minutes."]}}